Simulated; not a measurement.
{"series": "Ir adatoms on faces of Au", "what_changes": "the face", "about": "These values are gathered from the members' own records, and the series may have further members that aren't given here. A pair of members is compared in the methods that have both. The methods disagree on it if two put it in opposite orders, each by more than any stated margin, and it's otherwise too close to tell if one is within that margin. Signs are counted likewise. A percentage is null where the mean size is within the margin. Agreement between methods doesn't show that they're right.", "quantities": [{"quantity": "barrier for hopping, in the easiest direction, in eV", "methods_and_checks": ["Plane-wave PAW in the DFT code. Sites and paths were searched on a learned potential that was corrected to each member's first method, and were converged in every semilocal one, while any hybrid's values are single points. A barrier for hopping is the highest saddle on the lowest route that was found from the adatom's lowest site to a copy of it, less that site's energy. On flat faces, mostly of metals, r²SCAN+rVV10's barriers have a median error of 26% against 87 measurements, which misses our mark of 20%."], "members": [{"member": "Au(100)", "note": "Its own record lists a doubt, and the adatom is only metastable on the surface. A rearranged structure has an adsorption energy of -5.33 eV in r²SCAN+rVV10.", "r²SCAN+rVV10": 1.422, "PBEsol": 1.669, "RPBE": 1.399}, {"member": "Au(111)", "note": "Its own record lists a doubt.", "r²SCAN+rVV10": 0.115, "PBEsol": 0.159, "RPBE": 0.118}], "agreement": {"margin": 0.02, "all methods": {"on_each_member's_sign": {"agree": 2, "disagree": 0}, "on_each_pair's_order": {"agree": 1, "disagree": 0}}, "PBEsol against r²SCAN+rVV10": {"on_each_member's_sign": {"agree": 2, "disagree": 0}, "on_each_pair's_order": {"agree": 1, "disagree": 0}, "mean_difference": 0.146, "mean_absolute_difference_as_percent_of_the_mean_size": 18.9, "mean_absolute_difference_in_changes_between_members_as_percent_of_their_mean_size": 15.5}, "RPBE against r²SCAN+rVV10": {"on_each_member's_sign": {"agree": 2, "disagree": 0}, "on_each_pair's_order": {"agree": 1, "disagree": 0}, "mean_difference": -0.01, "mean_absolute_difference_as_percent_of_the_mean_size": 1.7, "mean_absolute_difference_in_changes_between_members_as_percent_of_their_mean_size": 2.0}}}, {"quantity": "barrier for exchange with a surface atom, in eV", "methods_and_checks": ["Plane-wave PAW in the DFT code. Sites and paths were searched on a learned potential that was corrected to each member's first method, and were converged in every semilocal one, while any hybrid's values are single points. In an exchange the adatom takes a surface atom's place, and that atom becomes the adatom. On flat faces, mostly of metals, r²SCAN+rVV10's barriers have a median error of 26% against 87 measurements, which misses our mark of 20%."], "members": [{"member": "Au(100)", "note": "Its own record lists a doubt, and the adatom is only metastable on the surface. A rearranged structure has an adsorption energy of -5.33 eV in r²SCAN+rVV10.", "r²SCAN+rVV10": 0.145, "PBEsol": 0.155, "RPBE": 0.064}, {"member": "Au(111)", "note": "Its own record lists a doubt.", "r²SCAN+rVV10": 0.638, "PBEsol": 0.78, "RPBE": 0.422}], "agreement": {"margin": 0.02, "all methods": {"on_each_member's_sign": {"agree": 2, "disagree": 0}, "on_each_pair's_order": {"agree": 1, "disagree": 0}}, "PBEsol against r²SCAN+rVV10": {"on_each_member's_sign": {"agree": 2, "disagree": 0}, "on_each_pair's_order": {"agree": 1, "disagree": 0}, "mean_difference": 0.076, "mean_absolute_difference_as_percent_of_the_mean_size": 19.4, "mean_absolute_difference_in_changes_between_members_as_percent_of_their_mean_size": 26.8}, "RPBE against r²SCAN+rVV10": {"on_each_member's_sign": {"agree": 2, "disagree": 0}, "on_each_pair's_order": {"agree": 1, "disagree": 0}, "mean_difference": -0.149, "mean_absolute_difference_as_percent_of_the_mean_size": 37.9, "mean_absolute_difference_in_changes_between_members_as_percent_of_their_mean_size": 27.4}}}, {"quantity": "adsorption energy, in eV", "methods_and_checks": ["Plane-wave PAW in the DFT code. Sites and paths were searched on a learned potential that was corrected to each member's first method, and were converged in every semilocal one, while any hybrid's values are single points. An adsorption energy is from the clean slab and the free atom, and is negative where the atom binds. Against 26 measured adsorption energies of metal atoms, nearly all on metals, r²SCAN+rVV10's median error is 26% (0.53 eV; always guessing the measured median gives 15%), and it binds too strongly in 21. That misses our mark of 10%."], "members": [{"member": "Au(100)", "note": "Its own record lists a doubt, and the adatom is only metastable on the surface. A rearranged structure has an adsorption energy of -5.33 eV in r²SCAN+rVV10.", "r²SCAN+rVV10": -4.563, "PBEsol": -5.342, "RPBE": -3.801}, {"member": "Au(111)", "note": "Its own record lists a doubt.", "r²SCAN+rVV10": -3.656, "PBEsol": -4.395, "RPBE": -3.07}], "agreement": {"margin": 0.02, "all methods": {"on_each_member's_sign": {"agree": 2, "disagree": 0}, "on_each_pair's_order": {"agree": 1, "disagree": 0}}, "PBEsol against r²SCAN+rVV10": {"on_each_member's_sign": {"agree": 2, "disagree": 0}, "on_each_pair's_order": {"agree": 1, "disagree": 0}, "mean_difference": -0.759, "mean_absolute_difference_as_percent_of_the_mean_size": 18.5, "mean_absolute_difference_in_changes_between_members_as_percent_of_their_mean_size": 4.4}, "RPBE against r²SCAN+rVV10": {"on_each_member's_sign": {"agree": 2, "disagree": 0}, "on_each_pair's_order": {"agree": 1, "disagree": 0}, "mean_difference": 0.674, "mean_absolute_difference_as_percent_of_the_mean_size": 16.4, "mean_absolute_difference_in_changes_between_members_as_percent_of_their_mean_size": 19.4}}}]}